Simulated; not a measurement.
{"formula": "ZnIn2F4", "space_group": "I4/mmm", "property": "refractive index and optical absorption", "method": {"name": "r²SCAN by independent particles, moved to HSE06's gap, without excitons, local fields, phonons or spin–orbit coupling", "program": "dft", "known_error": "In our tests on 54 crystals with direct gaps over 1.2 eV, it missed the refractive index measured below the gap by 3% on average, while Abbe numbers were about a quarter too high, and absorption near the edge was often only half the measured."}, "notes": ["The onsets share the error of HSE06's gap. In our tests on 31 oxides and halides of Zn, Cd, Ga, In, Ge, Sn or Sb, HSE06's gap was nearly always narrower than the measured one, by 0.55 eV on average.", "Coordinates of k are in the reciprocal axes of the conventional cell.", "The remaining notes are on the crystal's structure and ground state.", "The gap of a halide in r²SCAN is typically 25 to 35% too narrow, by our tests."], "values": {"refractive_index_at_long_wavelengths": 2.02, "electronic_permittivity": 4.06, "refractive_index_at_589_nm": 2.13, "refractive_index_at_589_nm_by_polarisation": {"across c": 2.14, "along c": 2.11}, "birefringence_at_long_wavelengths": 0.025, "birefringence_at_589_nm": 0.036, "abbe_number": 11, "onset_of_direct_absorption_at_1_per_μm_eV": 3.53, "onset_above_band_gap_eV": 0.12, "onset_of_direct_absorption_at_10_per_μm_eV": 3.64, "direct_absorption_at_589_nm_per_μm": 0, "efficiency_of_an_ideal_solar_cell_0.5_μm_thick_by_direct_absorption_percent": 1.1}, "structure": {"cell": {"a": 4.061, "c": 14.239}, "sites": [["Zn", "2a", 0, 0, 0], ["In", "4e", 0, 0, 0.3526], ["F", "4c", 0, 0.5, 0], ["F", "4e", 0, 0, 0.1398]], "relaxed_in": "r²SCAN", "starting_structure": "a calculated one from the Alexandria database"}, "ground_state": {"method": "r²SCAN", "program": "dft", "energy_above_hull_meV_per_atom": 107, "magnetic_order": "none"}, "notes_on_the_results": {"notes": ["Every transition is moved up by 0.59 eV, which makes the least direct gap 3.53 eV, as in HSE06. The band gap in HSE06 is 3.42 eV, and without phonons nothing is absorbed between the two.", "The transition across r²SCAN's least direct gap, at a point near k = (0.44, 0, 1), is allowed: its Kane energy 2|p|²/m is 3.04 eV, as a mean over polarisations (4.6 across c and 0.00 along c).", "Some polarisation reaches 1 per μm at 3.53 eV, and at 3.71 eV all of them do, a spread of 0.17 eV. By axis, it is first reached at 3.53 eV across c and 3.71 eV along c.", "Up to 11 eV, the mean ε₂, smoothed by 0.1 eV, has peaks of 7.8 at 4.8 eV, 3.2 at 6.4 eV and 4.6 at 7.5 eV."]}, "run_times": {"this_property": ["HSE06 single point with band energies (7 atoms, 72 k-points, bands at 3 k-points): 14 s on 16 vCPUs (Intel Xeon).", "r²SCAN single point with independent-particle optics (7 atoms, 147 k-points, 58 bands, k·p interpolation between the k-points): 20 s on 4 vCPUs (Intel Xeon).", "r²SCAN single point with independent-particle optics (7 atoms, 147 k-points, 1 k-point for the optics, 13 empty bands): 8 s on 4 vCPUs (Intel Xeon).", "Together these used 5.6 vCPU-minutes."]}}